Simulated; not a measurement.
{"formula": "CeCo2Si2", "space_group": "I4/mmm", "property": "relaxed structure and formation energy", "method": {"name": "r²SCAN", "program": "dft", "known_error": "On magnetic metals in our tests, it missed measured formation enthalpies by 0.08 eV per atom and volumes by 2% on average."}, "notes": ["A learned potential took the relaxation's first steps, and DFT finished it. No distortion of lower symmetry was looked for, except any that an order of spins or orbitals brings, so the crystal may be unstable against one.", "The hull is built from a list of measured and predicted phases of these elements, in the same method. Most of those were relaxed by a learned potential and then loosely by DFT, which in a few left the potential's cell as it was.", "In our tests the cohesive energies of 22 transition metals missed by 0.4 eV per atom on average, and a compound carries its elements' errors in proportion.", "The states at the Fermi level are averaged over about 0.1 eV.", "The formation energy is relative to fcc Ce, ferromagnetic fcc Co (lower in r²SCAN than its usual form) and diamond Si.", "r²SCAN leaves the 4f electron of trivalent Ce at the Fermi level, which can make an insulator a metal. A partly filled 4f shell has several states in r²SCAN, and a calculation can end in one that is up to 0.1 eV per atom above the lowest. r²SCAN puts the magnetic metals Cr, Fe and Co too low in energy beside many of their compounds, so one that has been made can seem unstable, most of all where that element is among its competing phases. In our tests, the formation energies of CoSb, Co₂P, Zr₂Co, HfCo₂, FeGe, FeSi and Cr₃Si lay about 0.1 to 0.2 eV per atom above measured ones, but those of Pt's alloys with Cr or Fe (CrPt₃, FePt, FePt₃ and Fe₃Pt) lay about as far below.", "r²SCAN can give a metal moments that are too large, or that the real one lacks, and can choose the wrong order.", "The moment on Ce is the spin alone, without the orbital moment, which opposes the spin and is usually larger."], "caution": "Some of these results are doubtful; see the notes after them.", "values": {"formation_energy_eV_per_atom": -0.697, "energy_above_hull_meV_per_atom": 0, "cohesive_energy_eV_per_atom": 5.25, "band_gap_eV": 0.0, "states_at_fermi_level_per_eV_per_atom": 0.87, "unenhanced_sommerfeld_coefficient_mJ_per_K2_per_mol_of_atoms": 2.04, "density_g_per_cm3": 6.84, "volume_Å3_per_atom": 15.26, "magnetic_order": "ferrimagnetic", "kind_of_order_is_decided_in_this_method": true, "net_moment_μB_per_formula_unit": 0.45, "dimensions_of_bonding": 3, "is_polar": false, "nearest_neighbours_Å": {"Co–Si": 2.28, "Ce–Co": 3.11}, "neighbours": {"Ce": "8 Co at 3.11 Å and 8 Si at 3.11 Å [2 more Si at 3.46 Å]", "Co": "4 Si at 2.28 Å, 4 Co at 2.84 Å and 4 Ce at 3.11 Å", "Si": "4 Co at 2.28 Å, 1 Si at 2.57 Å and 4 Ce at 3.11 Å [1 more Ce at 3.46 Å]"}, "lowest_mixture_of_other_formulas": [{"formula": "CeCo3Si2", "space_group": "Imma", "share_of_atoms": 0.6, "formation_energy_eV_per_atom": -0.552, "structure_is_by_analogy": true}, {"formula": "CeCoSi2", "space_group": "Cmcm", "share_of_atoms": 0.4, "formation_energy_eV_per_atom": -0.727, "structure_is_from": "the Materials Project"}], "energy_above_that_mixture_meV_per_atom": -75}, "measured": ["Measured at an unlisted temperature: a = 3.960 Å and c = 9.780 Å (Physica Status Solidi, Sectio A: Applied Research 134, 107, 1992; COD 1540263). The relaxed volume is 0.5% smaller. In the measured cell, the relaxed fractional coordinates put every atom within 0.12 Å of its measured place. One Si atom's nearest Si in the measured crystal lies at 2.41 Å, and in the relaxed one those two lie 2.57 Å apart. Either the calculation or the measurement may be at fault, since published coordinates are often much less sure than the cell.", "Measurements find no magnetic order (a temperature-independent paramagnet; quoted by Leciejewicz et al., Solid State Communications, 1983).", "Measured: Sommerfeld coefficient 2 mJ/(K²·mol of atoms).", "Measured: band gap 0 eV (a metal, no gap).", "Measured: volume 15.34 Å³/atom (diffraction)."], "structure": {"cell": {"a": 4.011, "c": 9.487}, "sites": [["Ce", "2a", 0, 0, 0], ["Co", "4d", 0, 0.5, 0.25], ["Si", "4e", 0, 0, 0.3648]], "relaxed_in": "r²SCAN", "before_relaxation": {"source": "a measured one from the Crystallography Open Database", "space_group": "I4/mmm", "cell": {"a": 3.96, "c": 9.78}, "sites": [["Ce", "2a", 0, 0, 0], ["Co", "4d", 0, 0.5, 0.25], ["Si", "4e", 0, 0, 0.377]]}}, "notes_on_the_results": {"notes": ["Learned potentials relaxed some other structures of this formula and put them higher, and DFT didn't calculate them, so one may still be lower. The nearest is in space group P4/nmm, and is estimated to lie about 35 meV per atom higher.", "The relaxed crystal is itself among the listed phases, one from the Materials Project, and the Materials Project or the COD lists a sample in its space group."]}, "run_times": {"relaxation_and_ground_state": ["r²SCAN single point, 9 runs: from 7 s (5 atoms, 576 k-points, light settings) to 7.6 min (10 atoms, 288 k-points, spin-polarised, light settings) on 4 vCPUs (AMD EPYC), summing to 12 min.", "r²SCAN single point, 4 runs (10 atoms, spin-polarised): from 22 s (288 k-points, light settings) to 1.8 min (576 k-points) on 16 vCPUs, summing to 4.4 min.", "r²SCAN relaxation, 2 runs (5 atoms, 512 k-points, 7 steps): 41 s and 1.9 min (spin-polarised) on 4 vCPUs (AMD EPYC).", "r²SCAN relaxation, 3 runs (spin-polarised): from 41 s (5 atoms, 1,152 k-points, 4 steps) to 2.6 min (10 atoms, 240 k-points, 6 steps) on 16 vCPUs (AMD EPYC), summing to 5.6 min.", "r²SCAN single point with band energies (5 atoms, 1,152 k-points, bands at 284 k-points, spin-polarised): 20 s on 16 vCPUs (AMD EPYC).", "Together these used 3.7 vCPU-hours."]}}